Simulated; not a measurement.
{"material": "amorphous SiO₂/largely crystalline HfO₂ with an oxide layer of 75% Sn and 25% Nb", "family": "dipole layers between amorphous silica and largely crystalline hafnia", "design": {"dopant": "Sn", "codopant": "Nb", "share": 25}, "added_cations_1e14_per_cm2": {"Nb": 1.81, "Sn": 5.44}, "method": "Learned potentials made this structure. NEP89 quenched the two films, and PET-MAD relaxed them, and then, with every mass set to 25 u, melted the middle of the stack at 5000 K, held it at 3200 K for 4.5 ps, cooled it to 1400 K in 9 ps and then to 100 K, and relaxed it. r²SCAN in our DFT code at 500 eV (PAW, Γ point, dipole correction) then relaxed it for up to 12 steps, towards 0.12 eV/Å. Atoms tagged 0 stayed where the potentials put them, and those tagged 2 moved as one body. The undoped stacks' and crystalline oxides' values were calculated beforehand in our DFT code, with the same PAW files. A threshold shift is the vacuum step of a blank, which is the same stack with a layer of HfO₂, less this stack's.", "check_against_measurements": {"summary": "This method missed its check against measured shifts twice. At first, against the stack with no layer, only three of La, Al, Y, Mg and Sc had the right sign, where four were asked. The blank was brought in after that, and Ti, Ta, Sr and three lanthanides were tried, the last with Y standing in for them in the melt. Differences between layers were then 0.32 V off (root mean square), where 0.25 was allowed and predicting no change gives 0.44. Against the blank, ten of the 11 shifts were too negative, and two of the three measured as positive weren't reproduced. The most negative shift was about twice the largest reported for it, and for the four new elements with negative measured shifts, differences were no better than predicting none. So the check supports a large change's direction, and not its size. Most measured doses are unknown, and two values are inferred from abstracts. The other elements, and the gap, thickness and energy, are unchecked.", "properties": {"threshold shift": {"bar": "missed, with differences between layers 0.32 V off, where 0.25 was allowed and predicting no change gives 0.44, and two of three measured positive shifts not reproduced", "least_change_taken_as_resolved": "0.75 V"}}}, "limits": "There is no silicon channel, gate metal or fixed charge, and the layer was put at the interface by hand. The potentials have no explicit long-range electrostatics. PET-MAD's energies favour large dipoles more than r²SCAN's do, so it probably exaggerates differences between layers. The slab's free faces can set its gap. The melt's height is fixed by an assumed volume for each oxide, which the added thickness mostly repeats.", "zero_of_the_shifts": "The blank only adds HfO₂ to HfO₂, which should shift nothing, yet its vacuum step lies 0.26 ± 0.05 V from that of the stack with no layer, for an unknown cause. So the zero of these shifts is unsure by about that much, and those from the blank were mostly more negative than the measured ones. This layer's mean shift is negative from the blank and positive from the stack with no layer, so the calculation doesn't show which way it moves a threshold.", "cells": 112, "threshold_shift_V": {"mean": -0.129, "standard_error": 0.076}, "added_thickness_angstrom": {"mean": 2.932, "standard_error": 0.026}, "slab_gap_r2SCAN_plus_HSE06_opening_eV": {"mean": 3.806, "standard_error": 0.057}, "energy_per_cation_from_crystalline_oxide_eV": {"mean": 0.614, "standard_error": 0.029}, "single_cells_shifts_V": [1.65, -0.55, 0.14, 0.03, -0.29, -0.07, -0.63, 1.53, -0.61, -0.67, -0.93, 0.99, -0.51, -0.78, -0.33, -0.35, -2.06, 1.03, 0.14, 0.27, 1.43, -0.79, -0.99, -0.5, -0.31, 0.3, -2.54, -0.01, -0.43, -0.22, -0.07, -2.45, -0.05, 0.74, 1.16, -0.54, -0.87, -0.8, -0.35, -0.96, 0.34, -1.58, 0.6, -0.31, -0.23, -0.5, -0.59, 0.73, -0.38, 0.09, -2.08, 0.6, -0.25, 0.37, -0.46, 0.74, -0.24, 0.64, 0.99, 1.46, 0.28, -0.44, -0.97, -0.62, 0.8, 0.54, 1.1, 0.35, 0.9, -1.09, 0.56, 0.36, -0.53, -0.18, -0.43, -0.63, 1.07, -0.72, 1.14, 0.21, -0.9, 0.16, -0.03, -0.42, -1.02, -1.1, 0.2, -1.01, 0.94, -0.55, 0.33, 0.36, -0.46, -0.19, 0.45, 0.19, 0.09, -0.17, -0.04, 0.58, -0.4, -1.0, 0.05, 0.04, -0.46, 1.78, -0.79, -0.25, -1.13, -0.3, -0.03, -0.67], "report": "Means over 112 cells, each ± its standard error. Learned potentials melted, quenched and relaxed them, and r²SCAN relaxed their middles further.\nLeft out: 14 because the gap was under 0.2 eV; 2 because an atom of the melt reached an outer face.\nThreshold shift from the blank: −0.13 ± 0.08 V. Single cells scatter by 0.81 V, with quartiles of −0.60, −0.23 and +0.35 V.\nThat is a dipole of −0.05 ± 0.03 D for each added cation, counted positive where the hafnia's side is positive.\nFrom the stack with no layer, the shift would be +0.13 ± 0.08 V. The check against measurements didn't settle which zero is better. The two zeros give opposite signs here.\nFormal ionic charges on the same atoms, with no electronic screening, would give −0.65 ± 0.38 V from the blank.\nIn 3 of the cells, HSE06 at fixed atoms moves the shift by −0.00 ± 0.02 V. That isn't included.\nNo measured shift was compared for Nb.\nNo measured shift was compared for Sn.\nNb: effective coordination number 4.6, with Nb–O bonds of 1.92 Å. Of its oxygens, 22% also bind Si and 53% Hf. Its depths have a standard deviation of 1.6 Å.\nSn: effective coordination number 4.9, with Sn–O bonds of 2.02 Å. Of its oxygens, 33% also bind Si and 55% Hf. Its depths have a standard deviation of 2.1 Å.\nAgainst the stack with no layer, Si–O–Si bridges change by −1.8 ± 0.2 a cell, and oxygens on just one Si by +3.8 ± 0.3. Against the blank, whose HfO₂ itself opens about two bridges, they change by +0.2 ± 0.2 and −0.3 ± 0.3.\nCells with an O–O bond: 4.\nThickness added to the stack with no layer: +2.93 ± 0.03 Å. The melt was held 2.89 Å taller, by an assumed 39.8 Å³ for each added cation with its oxygen, so this thickness mostly repeats an input.\nGap of the whole slab: 3.81 ± 0.06 eV, against 5.09 in the blank. It is r²SCAN's mean of 2.68 eV, plus the 1.13 eV that HSE06 adds in 3 of the cells.\nIn r²SCAN the highest filled state lies 95% on O, with 38% in the two unmelted outer layers. In r²SCAN the lowest empty state lies 53% on O, 30% on Sn, 11% on Nb, with 1% in the two unmelted outer layers. A state's shares are as our DFT code divides it among the atoms, and another division would give other shares.\nEnergy to take in a cation from Nb₂O₅ (space group 15, relaxed in r²SCAN in VASP) and SnO₂ (space group 136, relaxed in r²SCAN in VASP): +0.61 ± 0.03 eV. It includes what the fast quench leaves in the glass.\nr²SCAN's root mean square force on the melted atoms was 0.22 eV/Å before it relaxed them. The largest force left in a cell has a median of 0.10 eV/Å, and is at most 2.47.", "run_times": ["melt and quench of 2 cells with the learned potential PET-MAD, 64 runs (169 atoms): 3,264 to 5,570 s each on 4 vCPUs (AMD EPYC, Intel Xeon).", "r²SCAN relaxation in our DFT code, 126 runs (169 atoms): 157 to 1,310 s each on 16 vCPUs (AMD EPYC, Intel Xeon).", "HSE06 single point in our DFT code, 3 runs (169 atoms): 434 to 859 s each on 16 vCPUs (AMD EPYC, Intel Xeon)."]}